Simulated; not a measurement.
{"what": "Decomposition of Al(CH3CH(CH2)CH3)2(CH3) in the gas", "formula": "AlC9H21", "abbreviations": {"CH3CH(CH2)CH3": "isobutyl, bound by its CH2"}, "about": "The first step by which one uncharged molecule falls into two, in the gas, which competes with atomic layer deposition. Routes of several steps, chains of radicals, reactions between molecules and those on surfaces weren't searched, and any of them can be far faster. The molecule is a precursor, a co-reactant or a possible by-product of a cycle that deposits a conductor, and may never have been made. Formulas show which atoms are joined, and no multiple bonds.", "method": {"program": "The DFT code, in Gaussian basis sets, with all electrons and scalar relativity (X2C), but for the values that are marked as in plane waves.", "search": "The learned potential OrbMol-v2 searched each species' shapes, conformers and spins. It also ranked the breaking of every bond outside a ring, and the usual eliminations, in which an atom or group moves through a ring of up to six to another that then leaves. It sought the saddles of up to six with low products. DFT followed the loss of each ligand from a metal, and what the potential found likeliest of the rest. Retro-ene steps, those that break two bonds of a ring, and most within one alkyl group weren't searched.", "structures": "The lowest few forms of each low spin, and the saddles, were relaxed in PBE0-D3(BJ), which also gave the harmonic vibrations. That used x2c-TZVPPall on C and H, and the energies' basis on other atoms.", "energies": "Single points on those structures, each with a search for lower electronic states, in x2c-TZVPPall (quadruple zeta from K on) with added diffuse functions, and with no counterpoise correction. Open shells are unrestricted, and so is a singlet where that lowers it. Each species has the spin that is lowest in ωB97M-V, which is the main method, and a saddle has the molecule's. ωB97M(2) is a double hybrid, which can fail badly for a partly filled d shell.", "CCSD(T)": "On restricted Hartree–Fock orbitals, in x2c-TZVPPall, plus MP2's change on going to x2c-QZVPPall with added diffuse functions. Hf to Hg instead have cc-pwCVTZ-PP and cc-pwCVQZ-PP, with core potentials. The valence is correlated, with any shells just under it. It isn't extrapolated to a complete basis.", "plane_waves": "Four functionals that are used on metals' surfaces are shown for comparison, and enter no rate. They are PAW single points on the same structures and spins, with 10 Å or more between periodic images, and cutoffs centred on 510 or 570 eV. RPBE has no dispersion, and optB88-vdW is close kin to rev-vdW-DF2, so their agreement shows little.", "thermal_terms": "An ideal gas of rigid rotors with unscaled harmonic vibrations, in one conformer. The entropy of modes under about 100 cm⁻¹ is damped by Grimme's formula. All the methods share these terms, and the spin–orbit shift.", "charges_and_bond_orders": "Intrinsic charges come from the DFT code's own form of intrinsic atomic orbitals, and bond orders are Wiberg–Mayer indices in similar orbitals.", "rates": "A channel with a saddle has transition-state theory's rate, with no tunnelling. One without is a rough ceiling, as no path was calculated: the equilibrium constant, times the rate at which its products would rejoin at every collision of hard spheres 5 Å across. That ceiling and kT/h cap every channel. A barrier to rejoining, a change of spin or the need to line up can make the real rate lower by powers of ten. Each is then slowed to 100 Pa of N2 by Lindemann and Hinshelwood's formula, with strong collisions and harmonic states. They're forward rates alone, and an error of 10 kJ/mol changes one 8-fold at 300 °C. The shared entropies' error can be tenfold too, and isn't in the spread."}, "check_against_measurements": "A check on 9 measured activation energies (of β-hydride elimination from alkyls of B, Al and Ga, and of the decay of SiH4, Si2H6 and GeH4) missed its marks, as only 5 gave a saddle in PBE0. With ωB97M-V added for such saddles, 9 of the same cases give one, and ωB97M-V is off by a mean of 10 kJ/mol (6.3%), and most on Si2H6, whose saddle lies under its products. Its changes between like molecules are 83% off, and too few are clear for a verdict. On 36 measured main-group bond enthalpies (nearly all to H, halogens or alkyls, and none of them to Ga or In), ωB97M-V is off by a mean of 10 kJ/mol (3.1%), and passes the marks that were set beforehand. Against 5 measured rates of silanes' and aluminium alkyls' eliminations at high pressure, the rates were off by a mean factor of 18.1 in ωB97M-V, 19.8 in PBE0-D3(BJ) and 86.0 in r²SCAN-D4. As free-energy barriers, in ωB97M-V, 8 differences between them of over 0.2 eV (0.68 on average) were 29% off, and 100% had the right sign. So ωB97M-V missed our pass mark (tenfold, with differences under 50% off and 85% right in sign). No transition metal's rate was checked, nor the slowing at low pressure.", "searched": {"starts_of_the_molecule": 36, "channels_ranked_by_the_learned_potential": 19, "saddles_sought": 6, "saddles_that_it_found": 6}, "channels": [{"reaction": "Al(CH3CH(CH2)CH3)2(CH3) → AlH(CH3CH(CH2)CH3)(CH3) + CH3C(CH2)CH3", "how": "H moves from C to Al through a ring of 4 atoms, and the bond between that Al and C breaks", "products_less_the_molecule": {"enthalpy_at_298_K_kJ_per_mol": {"ωB97M-V": 105.4, "PBE0-D3(BJ)": 113.1, "r²SCAN-D4": 105.3, "ωB97M(2)": 104.4, "CCSD(T)": 101.6}, "agreement": "They agree on its sign, and span 11 kJ/mol, or 11% of ωB97M-V's.", "the_same_in_plane_waves": {"rev-vdW-DF2": 93.0, "r²SCAN+rVV10": 107.0, "optB88-vdW": 92.8, "RPBE": 64.5}, "PBE0-D3(BJ)_entropy_at_298_K_and_1_bar_J_per_mol_K": 174}, "saddle": {"notes": "It's the lowest of 32 tries with the learned potential, refined in PBE0-D3(BJ). Only the potential's own saddle, which lies close by, was followed downhill to both sides. In ωB97M-V's enthalpy it lies below the separate products.", "over_the_molecule": {"enthalpy_at_298_K_kJ_per_mol": {"ωB97M-V": 105.4, "PBE0-D3(BJ)": 97.9, "r²SCAN-D4": 85.6, "ωB97M(2)": 108.7, "CCSD(T)": 108.6}, "agreement": "They agree on its sign, and span 23 kJ/mol, or 22% of ωB97M-V's.", "the_same_in_plane_waves": {"rev-vdW-DF2": 81.9, "r²SCAN+rVV10": 84.9, "optB88-vdW": 82.2, "RPBE": 92.2}, "PBE0-D3(BJ)_entropy_at_298_K_and_1_bar_J_per_mol_K": -18}, "in_PBE0-D3(BJ)": {"imaginary_wavenumber_cm⁻¹": 608, "breaking": [{"bond": "C–H", "length_Å": 1.75, "PBE0_order": 0.25}, {"bond": "Al–C", "length_Å": 2.117, "PBE0_order": 0.46}], "forming": [{"bond": "Al–H", "length_Å": 1.667, "PBE0_order": 0.55}], "atoms_Å": "Al 0.000 0.000 0.000; C 0.525 -2.002 0.443; H 0.893 -2.015 1.462; H 1.215 -2.319 -0.332; C -0.853 -2.152 0.221; H -1.552 -0.591 -0.149; C -1.762 -2.350 1.396; H -1.709 -3.404 1.689; H -1.447 -1.750 2.249; H -2.796 -2.108 1.154; C -1.313 -2.737 -1.081; H -2.353 -2.493 -1.290; H -1.215 -3.826 -1.014; H -0.694 -2.396 -1.911; C 0.688 0.474 -1.794; H 0.018 0.073 -2.564; H 0.606 1.566 -1.885; C 2.129 0.066 -2.103; H 2.186 -1.031 -2.088; C 3.093 0.588 -1.046; H 3.044 1.679 -0.990; H 2.854 0.196 -0.053; H 4.126 0.312 -1.271; C 2.561 0.525 -3.490; H 2.539 1.618 -3.552; H 1.889 0.138 -4.259; H 3.576 0.197 -3.729; C 0.142 1.086 1.633; H 1.188 1.240 1.914; H -0.362 0.625 2.486; H -0.304 2.073 1.488"}}, "forward_rate_at_300_°C": {"log10_per_s_in_100_Pa_of_N2": {"ωB97M-V": 2.8, "PBE0-D3(BJ)": 3.5, "r²SCAN-D4": 4.6, "ωB97M(2)": 2.5, "CCSD(T)": 2.5}, "in_ωB97M-V": {"at_high_pressure": {"log10_per_s": 2.8, "Arrhenius_energy_kJ_per_mol": 114, "log10_of_the_prefactor_per_s": 13.2}, "log10_of_the_share_of_10_Pa_of_this_reactant_that_this_step_alone_would_split_at_equilibrium": 0.0}}}, {"reaction": "Al(CH3CH(CH2)CH3)2(CH3) → Al(CH3CH(CH2)CH3)(CH3)2 + CH3CHCH2", "how": "C moves from C to Al through a ring of 4 atoms, and the bond between that Al and C breaks", "products_less_the_molecule": {"enthalpy_at_298_K_kJ_per_mol": {"ωB97M-V": 78.8, "PBE0-D3(BJ)": 88.5, "r²SCAN-D4": 77.9, "ωB97M(2)": 80.2, "CCSD(T)": 76.3}, "agreement": "They agree on its sign, and span 12 kJ/mol, or 15% of ωB97M-V's.", "the_same_in_plane_waves": {"rev-vdW-DF2": 73.2, "r²SCAN+rVV10": 80.7, "optB88-vdW": 71.6, "RPBE": 34.9}, "PBE0-D3(BJ)_entropy_at_298_K_and_1_bar_J_per_mol_K": 195}, "saddle": {"notes": "It's the lowest of 32 tries with the learned potential, refined in PBE0-D3(BJ). Only the potential's own saddle, which lies close by, was followed downhill to both sides.", "over_the_molecule": {"enthalpy_at_298_K_kJ_per_mol": {"ωB97M-V": 149.3, "PBE0-D3(BJ)": 143.2, "r²SCAN-D4": 127.0, "ωB97M(2)": 154.7, "CCSD(T)": 152.3}, "agreement": "They agree on its sign, and span 28 kJ/mol, or 19% of ωB97M-V's.", "the_same_in_plane_waves": {"rev-vdW-DF2": 127.9, "r²SCAN+rVV10": 126.5, "optB88-vdW": 126.7, "RPBE": 134.5}, "PBE0-D3(BJ)_entropy_at_298_K_and_1_bar_J_per_mol_K": -17}, "in_PBE0-D3(BJ)": {"imaginary_wavenumber_cm⁻¹": 447, "breaking": [{"bond": "C–C", "length_Å": 2.135, "PBE0_order": 0.45}, {"bond": "Al–C", "length_Å": 2.028, "PBE0_order": 0.5}], "forming": [{"bond": "Al–C", "length_Å": 2.15, "PBE0_order": 0.39}], "atoms_Å": "Al 0.000 0.000 0.000; C -1.767 -0.922 -0.372; H -1.934 -1.086 -1.432; H -2.557 -0.390 0.148; C -1.133 -1.986 0.344; H -1.404 -2.074 1.390; C 0.909 -1.724 0.907; H 1.457 -2.278 0.149; H 1.567 -0.928 1.291; H 0.708 -2.360 1.764; C -0.876 -3.285 -0.351; H -0.234 -3.957 0.215; H -0.438 -3.120 -1.336; H -1.844 -3.773 -0.499; C 1.087 0.163 -1.642; H 0.838 -0.694 -2.283; H 0.734 1.043 -2.198; C 2.606 0.256 -1.491; H 2.956 -0.621 -0.931; C 3.011 1.495 -0.704; H 2.667 2.399 -1.214; H 2.575 1.501 0.297; H 4.096 1.565 -0.598; C 3.308 0.238 -2.844; H 3.003 1.102 -3.441; H 3.052 -0.661 -3.409; H 4.396 0.272 -2.736; C -0.188 1.320 1.444; H 0.768 1.576 1.911; H -0.843 0.948 2.237; H -0.626 2.255 1.080"}}, "forward_rate_at_300_°C": {"log10_per_s_in_100_Pa_of_N2": {"ωB97M-V": -1.1, "PBE0-D3(BJ)": -0.6, "r²SCAN-D4": 0.9, "ωB97M(2)": -1.6, "CCSD(T)": -1.4}, "in_ωB97M-V": {"at_high_pressure": {"log10_per_s": -1.1, "Arrhenius_energy_kJ_per_mol": 159, "log10_of_the_prefactor_per_s": 13.3}, "log10_of_the_share_of_10_Pa_of_this_reactant_that_this_step_alone_would_split_at_equilibrium": 0.0}}}, {"reaction": "Al(CH3CH(CH2)CH3)2(CH3) → Al(CH3CH(CH2)CH3)(CH3CHCH2)(CH3) + CH3", "how": "a covalent bond breaks", "products_less_the_molecule": {"enthalpy_at_298_K_kJ_per_mol": {"ωB97M-V": 320.3, "PBE0-D3(BJ)": 304.2, "r²SCAN-D4": 279.3, "ωB97M(2)": 327.4, "CCSD(T)": 319.5}, "agreement": "They agree on its sign, and span 48 kJ/mol, or 15% of ωB97M-V's.", "the_same_in_plane_waves": {"rev-vdW-DF2": 299.8, "r²SCAN+rVV10": 280.3, "optB88-vdW": 294.4, "RPBE": 265.5}, "PBE0-D3(BJ)_entropy_at_298_K_and_1_bar_J_per_mol_K": 167}, "ceiling_on_the_forward_rate_at_300_°C": {"log10_per_s_in_100_Pa_of_N2": {"ωB97M-V": -10.2, "PBE0-D3(BJ)": -8.7, "r²SCAN-D4": -6.4, "ωB97M(2)": -10.8, "CCSD(T)": -10.1}, "in_ωB97M-V": {"at_high_pressure": {"log10_per_s": -10.2, "Arrhenius_energy_kJ_per_mol": 324, "log10_of_the_prefactor_per_s": 19.4}, "log10_of_the_share_of_10_Pa_of_this_reactant_that_this_step_alone_would_split_at_equilibrium": -8.1}}}, {"reaction": "Al(CH3CH(CH2)CH3)2(CH3) → Al(CH3CH(CH2)CH3)(CH3) + CH3CH(CH2)CH3", "how": "a ligand leaves the metal", "products_less_the_molecule": {"enthalpy_at_298_K_kJ_per_mol": {"ωB97M-V": 340.4, "PBE0-D3(BJ)": 310.8, "r²SCAN-D4": 299.1, "ωB97M(2)": 335.5, "CCSD(T)": 329.5}, "agreement": "They agree on its sign, and span 41 kJ/mol, or 12% of ωB97M-V's.", "the_same_in_plane_waves": {"rev-vdW-DF2": 305.9, "r²SCAN+rVV10": 299.9, "optB88-vdW": 307.2, "RPBE": 268.4}, "PBE0-D3(BJ)_entropy_at_298_K_and_1_bar_J_per_mol_K": 195}, "ceiling_on_the_forward_rate_at_300_°C": {"log10_per_s_in_100_Pa_of_N2": {"ωB97M-V": -10.7, "PBE0-D3(BJ)": -8.0, "r²SCAN-D4": -7.0, "ωB97M(2)": -10.3, "CCSD(T)": -9.7}, "in_ωB97M-V": {"at_high_pressure": {"log10_per_s": -10.7, "Arrhenius_energy_kJ_per_mol": 343, "log10_of_the_prefactor_per_s": 20.6}, "log10_of_the_share_of_10_Pa_of_this_reactant_that_this_step_alone_would_split_at_equilibrium": -8.2}}}, {"reaction": "Al(CH3CH(CH2)CH3)2(CH3) → Al(CH3CH(CH2)CH3)2 + CH3", "how": "a ligand leaves the metal", "products_less_the_molecule": {"enthalpy_at_298_K_kJ_per_mol": {"ωB97M-V": 358.1, "PBE0-D3(BJ)": 331.8, "r²SCAN-D4": 320.3, "ωB97M(2)": 351.7, "CCSD(T)": 343.4}, "agreement": "They agree on its sign, and span 38 kJ/mol, or 11% of ωB97M-V's.", "the_same_in_plane_waves": {"rev-vdW-DF2": 329.0, "r²SCAN+rVV10": 321.3, "optB88-vdW": 326.7, "RPBE": 307.3}, "PBE0-D3(BJ)_entropy_at_298_K_and_1_bar_J_per_mol_K": 145}, "ceiling_on_the_forward_rate_at_300_°C": {"log10_per_s_in_100_Pa_of_N2": {"ωB97M-V": -14.9, "PBE0-D3(BJ)": -12.5, "r²SCAN-D4": -11.4, "ωB97M(2)": -14.3, "CCSD(T)": -13.5}, "in_ωB97M-V": {"at_high_pressure": {"log10_per_s": -14.9, "Arrhenius_energy_kJ_per_mol": 359, "log10_of_the_prefactor_per_s": 17.8}, "log10_of_the_share_of_10_Pa_of_this_reactant_that_this_step_alone_would_split_at_equilibrium": -10.4}}}], "these_channels_together": {"conditions": "10 Pa of the vapour in 100 Pa of N2. In ωB97M-V at 300 °C the fastest is Al(CH3CH(CH2)CH3)2(CH3) → AlH(CH3CH(CH2)CH3)(CH3) + CH3C(CH2)CH3, which has the rate of its saddle. It's for single molecules, with no oligomer counted.", "fastest_of_them_at_300_°C": "the same in every method", "log10_of_the_forward_rate_per_s": {"100 °C": {"ωB97M-V": -2.7, "PBE0-D3(BJ)": -1.7, "r²SCAN-D4": 0.1, "ωB97M(2)": -3.2, "CCSD(T)": -3.2}, "200 °C": {"ωB97M-V": 0.6, "PBE0-D3(BJ)": 1.4, "r²SCAN-D4": 2.8, "ωB97M(2)": 0.2, "CCSD(T)": 0.2}, "300 °C": {"ωB97M-V": 2.8, "PBE0-D3(BJ)": 3.5, "r²SCAN-D4": 4.6, "ωB97M(2)": 2.5, "CCSD(T)": 2.5}, "400 °C": {"ωB97M-V": 4.3, "PBE0-D3(BJ)": 4.9, "r²SCAN-D4": 5.8, "ωB97M(2)": 4.1, "CCSD(T)": 4.1}}, "spread_across_methods_in_powers_of_ten": {"100 °C": 3.2, "200 °C": 2.6, "300 °C": 2.1, "400 °C": 1.7}, "°C_at_which_the_forward_rate_reaches_0.01_per_s": {"ωB97M-V": 120, "PBE0-D3(BJ)": 90, "r²SCAN-D4": 50, "ωB97M(2)": 130, "CCSD(T)": 130}, "°C_at_which_Al(CH3CH(CH2)CH3)2(CH3) → AlH(CH3CH(CH2)CH3)(CH3) + CH3C(CH2)CH3_alone_would_split_1%_of_10_Pa_of_its_reactant_at_equilibrium": {"ωB97M-V": 50, "PBE0-D3(BJ)": 70, "r²SCAN-D4": 50, "ωB97M(2)": 45, "CCSD(T)": 35}}, "species": [{"species": "Al(CH3CH(CH2)CH3)2(CH3)", "spin_in_ωB97M-V": "singlet", "in_PBE0-D3(BJ)": {"ligands": [{"ligand": "CH3CH(CH2)CH3", "count": 2, "distances_Å": {"Al–C": [1.969]}, "summed_bond_order": 0.81, "intrinsic_charge_e": -0.36}, {"ligand": "CH3", "count": 1, "distances_Å": {"Al–C": [1.96]}, "summed_bond_order": 0.83, "intrinsic_charge_e": -0.39}], "centre's_charge_e": {"intrinsic": 1.12, "Bader": 2.29}, "dipole_moment_D": 0.16, "highest_filled_level_eV": -6.89, "orbital_gap_eV": 6.51, "zero_point_energy_kJ_per_mol": 727.8, "entropy_at_298_K_J_per_mol_K": 517, "atoms_Å": "Al 0.000 0.000 0.000; C -0.556 -1.883 -0.147; H 0.291 -2.484 -0.508; H -1.310 -1.958 -0.944; C -1.102 -2.504 1.140; H -1.973 -1.920 1.461; C -0.066 -2.432 2.253; H 0.844 -2.968 1.965; H 0.213 -1.397 2.478; H -0.434 -2.876 3.181; C -1.559 -3.942 0.931; H -1.973 -4.372 1.847; H -0.716 -4.566 0.620; H -2.321 -4.003 0.152; C 1.437 0.663 -1.172; H 1.068 0.791 -2.198; H 1.754 1.662 -0.847; C 2.649 -0.275 -1.173; H 2.332 -1.245 -1.574; C 3.145 -0.506 0.249; H 3.431 0.441 0.715; H 2.374 -0.967 0.880; H 4.013 -1.169 0.278; C 3.778 0.244 -2.053; H 4.138 1.207 -1.682; H 3.438 0.391 -3.080; H 4.626 -0.446 -2.072; C -0.877 1.195 1.282; H -0.135 1.684 1.923; H -1.595 0.689 1.931; H -1.409 2.001 0.765"}}, {"species": "Al(CH3CH(CH2)CH3)(CH3)", "spin_in_ωB97M-V": "doublet", "in_PBE0-D3(BJ)": {"ligands": [{"ligand": "CH3CH(CH2)CH3", "count": 1, "distances_Å": {"Al–C": [1.985]}, "summed_bond_order": 0.86, "intrinsic_charge_e": -0.33}, {"ligand": "CH3", "count": 1, "distances_Å": {"Al–C": [1.971]}, "summed_bond_order": 0.87, "intrinsic_charge_e": -0.37}], "centre's_charge_e": {"intrinsic": 0.7, "Bader": 1.48}, "atoms_Å": "Al 0.000 0.000 0.000; C 1.609 0.473 1.063; H 2.273 1.000 0.362; H 1.269 1.241 1.772; C 2.370 -0.629 1.793; H 3.224 -0.179 2.317; C 2.924 -1.654 0.814; H 2.106 -2.153 0.282; H 3.505 -2.425 1.326; H 3.570 -1.184 0.068; C 1.494 -1.302 2.838; H 0.638 -1.791 2.361; H 2.045 -2.065 3.392; H 1.106 -0.577 3.558; C -0.898 1.509 -0.895; H -1.798 1.232 -1.444; H -0.203 1.983 -1.599; H -1.170 2.270 -0.155"}}, {"species": "CH3CH(CH2)CH3", "spin_in_ωB97M-V": "doublet", "in_PBE0-D3(BJ)": {"bond_lengths_Å": {"C–H": [1.08, 1.09, 1.1], "C–C": [1.48, 1.52]}, "atoms_Å": "C 0.000 0.000 0.000; H -0.539 0.512 0.787; H -0.554 -0.681 -0.634; C 1.479 0.079 -0.081; H 1.898 -0.704 0.575; C 1.981 -0.205 -1.493; H 1.623 0.559 -2.188; H 3.072 -0.210 -1.528; H 1.628 -1.175 -1.850; C 1.999 1.418 0.432; H 3.091 1.441 0.431; H 1.659 1.609 1.452; H 1.643 2.235 -0.199"}}, {"species": "Al(CH3CH(CH2)CH3)2", "spin_in_ωB97M-V": "doublet", "in_PBE0-D3(BJ)": {"ligands": [{"ligand": "CH3CH(CH2)CH3", "count": 2, "distances_Å": {"Al–C": [1.987]}, "summed_bond_order": 0.85, "intrinsic_charge_e": -0.34}], "centre's_charge_e": {"intrinsic": 0.68, "Bader": 1.47}, "atoms_Å": "Al 0.000 0.000 0.000; C -1.522 0.877 0.929; H -2.450 0.508 0.472; H -1.537 0.475 1.952; C -1.544 2.407 0.959; H -0.649 2.756 1.487; C -2.757 2.932 1.717; H -2.780 2.548 2.739; H -3.681 2.617 1.224; H -2.758 4.024 1.765; C -1.507 2.980 -0.450; H -2.370 2.636 -1.027; H -1.528 4.072 -0.442; H -0.604 2.674 -0.987; C 1.762 0.878 -0.270; H 1.786 1.211 -1.318; H 2.534 0.098 -0.211; C 2.132 2.033 0.662; H 1.390 2.830 0.537; C 2.097 1.590 2.118; H 2.362 2.405 2.794; H 2.807 0.774 2.287; H 1.104 1.233 2.408; C 3.496 2.616 0.315; H 3.748 3.461 0.961; H 4.276 1.858 0.433; H 3.524 2.961 -0.721"}}, {"species": "CH3", "spin_in_ωB97M-V": "doublet", "in_PBE0-D3(BJ)": {"bond_lengths_Å": {"C–H": [1.08]}, "atoms_Å": "C 0.000 0.000 0.000; H 0.208 0.568 0.894; H -0.318 -1.029 0.076; H 0.110 0.460 -0.970"}}, {"species": "Al(CH3CH(CH2)CH3)(CH3CHCH2)(CH3)", "spin_in_ωB97M-V": "doublet", "in_PBE0-D3(BJ)": {"ligands": [{"ligand": "CH3CH(CH2)CH3", "count": 1, "distances_Å": {"Al–C": [1.966]}, "summed_bond_order": 0.82, "intrinsic_charge_e": -0.36}, {"ligand": "CH3CHCH2", "count": 1, "distances_Å": {"Al–C": [2.064, 2.169]}, "summed_bond_order": 0.99, "intrinsic_charge_e": -0.29}, {"ligand": "CH3", "count": 1, "distances_Å": {"Al–C": [1.958]}, "summed_bond_order": 0.84, "intrinsic_charge_e": -0.38}], "centre's_charge_e": {"intrinsic": 1.03, "Bader": 2.25}, "atoms_Å": "Al 0.000 0.000 0.000; C 0.160 -1.674 -1.019; H -0.768 -1.875 -1.571; H 0.260 -2.508 -0.312; C 1.340 -1.693 -1.996; H 2.261 -1.515 -1.427; C 1.480 -3.043 -2.688; H 1.600 -3.847 -1.960; H 2.340 -3.065 -3.362; H 0.585 -3.262 -3.279; C 1.213 -0.579 -3.027; H 1.175 0.408 -2.553; H 2.053 -0.577 -3.725; H 0.294 -0.699 -3.608; C -1.882 0.627 0.572; H -2.620 -0.168 0.526; H -1.819 1.151 1.520; C -1.581 1.343 -0.636; H -1.168 2.343 -0.536; C -2.235 1.009 -1.938; H -2.424 -0.063 -2.027; H -1.633 1.317 -2.794; H -3.207 1.512 -2.020; C 1.527 0.888 0.844; H 2.330 1.076 0.126; H 1.955 0.271 1.640; H 1.254 1.849 1.289"}}, {"species": "AlH(CH3CH(CH2)CH3)(CH3)", "spin_in_ωB97M-V": "singlet", "in_PBE0-D3(BJ)": {"ligands": [{"ligand": "CH3CH(CH2)CH3", "count": 1, "distances_Å": {"Al–C": [1.962]}, "summed_bond_order": 0.83, "intrinsic_charge_e": -0.36}, {"ligand": "CH3", "count": 1, "distances_Å": {"Al–C": [1.955]}, "summed_bond_order": 0.84, "intrinsic_charge_e": -0.38}, {"ligand": "H", "count": 1, "distances_Å": {"Al–H": [1.594]}, "summed_bond_order": 0.9, "intrinsic_charge_e": -0.24}], "centre's_charge_e": {"intrinsic": 0.99, "Bader": 2.27}, "atoms_Å": "Al 0.000 0.000 0.000; C 0.982 0.296 -1.672; H 1.894 -0.317 -1.624; H 0.410 -0.132 -2.506; C 1.347 1.746 -1.994; H 1.912 2.158 -1.147; C 2.231 1.849 -3.230; H 2.510 2.884 -3.443; H 3.149 1.270 -3.107; H 1.707 1.456 -4.106; C 0.093 2.592 -2.165; H -0.522 2.590 -1.259; H 0.335 3.632 -2.393; H -0.520 2.205 -2.985; C 0.013 1.300 1.460; H 0.607 2.191 1.247; H -1.005 1.627 1.696; H 0.404 0.847 2.377; H -0.796 -1.366 0.202"}}, {"species": "CH3C(CH2)CH3", "spin_in_ωB97M-V": "singlet", "in_PBE0-D3(BJ)": {"bond_lengths_Å": {"C–H": [1.08, 1.09], "C–C": [1.33, 1.5]}, "atoms_Å": "C 0.000 0.000 0.000; H -0.482 0.463 -0.853; H 0.556 0.648 0.667; C -0.087 -1.308 0.218; C 0.572 -1.965 1.389; H 1.279 -2.731 1.056; H -0.168 -2.475 2.014; H 1.108 -1.246 2.008; C -0.849 -2.218 -0.691; H -1.301 -1.676 -1.521; H -1.642 -2.738 -0.144; H -0.194 -2.993 -1.101"}}, {"species": "Al(CH3CH(CH2)CH3)(CH3)2", "spin_in_ωB97M-V": "singlet", "in_PBE0-D3(BJ)": {"ligands": [{"ligand": "CH3CH(CH2)CH3", "count": 1, "distances_Å": {"Al–C": [1.967]}, "summed_bond_order": 0.81, "intrinsic_charge_e": -0.37}, {"ligand": "CH3", "count": 2, "distances_Å": {"Al–C": [1.958]}, "summed_bond_order": 0.83, "intrinsic_charge_e": -0.39}], "centre's_charge_e": {"intrinsic": 1.15, "Bader": 2.29}, "atoms_Å": "Al 0.000 0.000 0.000; C -1.686 -0.652 -0.774; H -2.474 -0.496 -0.023; H -1.630 -1.743 -0.890; C -2.108 -0.023 -2.103; H -2.166 1.065 -1.967; C -3.480 -0.506 -2.553; H -4.240 -0.289 -1.800; H -3.470 -1.588 -2.711; H -3.788 -0.034 -3.490; C -1.069 -0.296 -3.182; H -0.090 0.114 -2.911; H -0.950 -1.373 -3.334; H -1.353 0.146 -4.140; C 0.981 -1.124 1.268; H 1.634 -1.817 0.725; H 1.621 -0.550 1.942; H 0.315 -1.743 1.877; C 0.700 1.770 -0.463; H 0.785 2.398 0.431; H 0.088 2.309 -1.190; H 1.712 1.694 -0.874"}}, {"species": "CH3CHCH2", "spin_in_ωB97M-V": "singlet", "in_PBE0-D3(BJ)": {"bond_lengths_Å": {"C–H": [1.08, 1.09], "C–C": [1.32, 1.49]}, "atoms_Å": "C 0.000 0.000 0.000; H 0.525 0.502 0.806; H -0.525 0.626 -0.711; C 0.003 -1.321 -0.107; H -0.538 -1.779 -0.932; C 0.697 -2.253 0.824; H 1.432 -2.864 0.292; H 1.212 -1.713 1.619; H -0.012 -2.948 1.284"}}], "relaxed_again_in_plane_waves": {"method": "From the same search, relaxed in rev-vdW-DF2 with the spin held, and with vibrations by finite differences. Its entropy is harmonic, at 1 bar, with softer modes raised to 50 cm⁻¹.", "species": [{"species": "Al(CH3CH(CH2)CH3)2(CH3)", "in_rev-vdW-DF2": {"spin": "singlet", "entropy_at_298_K_J_per_mol_K": 539, "wavenumbers_cm⁻¹_(imaginary_as_negative)": "23 24 42 50 60 83 97 168 196 208 236 238 262 265 291 335 371 387 400 411 536 561 577 613 667 683 712 801 804 896 896 930 931 936 937 986 992 1045 1053 1144 1146 1158 1159 1183 1185 1189 1302 1306 1306 1308 1346 1347 1365 1365 1387 1388 1402 1403 1431 1432 1440 1441 1450 1450 1454 1455 2879 2881 2888 2890 2914 2915 2920 2920 2923 2925 2926 2972 2972 2984 2986 2986 2996 2996 3000 3001 3010"}}]}, "run_times": ["search over shapes, conformers and spins, with the learned potential OrbMol-v2, 3 runs (27 to 31 atoms): 124 to 175 s each on 16 vCPUs (AMD EPYC).", "rev-vdW-DF2 relaxations and vibrations in plane waves, in the DFT code (31 atoms): 2,757 s on 16 vCPUs (AMD EPYC).", "single points in four functionals in plane waves, in the DFT code, 6 runs (22 to 31 atoms): 100 to 144 s each on 16 vCPUs (AMD EPYC).", "PBE0-D3(BJ) relaxations and vibrations, in the DFT code (31 atoms): 123 s on 16 vCPUs (AMD EPYC).", "single points in four functionals, with PBE0's charges and bond orders, in the DFT code, 3 runs (31 atoms): 78 to 133 s each on 16 vCPUs (AMD EPYC).", "survey of the ways to fall apart, with the learned potential OrbMol-v2 (31 atoms): 83 s on 16 vCPUs (AMD EPYC).", "CCSD(T) in a triple-zeta basis, and MP2 in a quadruple-zeta one, in the DFT code, 4 runs (27 to 31 atoms): 32 to 43 s each on one H200.", "search over shapes, conformers and spins, with the learned potential OrbMol-v2, 7 runs (4 to 22 atoms): 16 to 140 s each on 4 vCPUs (AMD EPYC, Intel Xeon).", "PBE0-D3(BJ) relaxations and vibrations, in the DFT code, 5 runs (18 to 27 atoms): 163 to 603 s each on 8 vCPUs (AMD EPYC).", "single points in four functionals, with PBE0's charges and bond orders, in the DFT code, 5 runs (18 to 27 atoms): 57 to 200 s each on 8 vCPUs (AMD EPYC).", "CCSD(T) in a triple-zeta basis, and MP2 in a quadruple-zeta one, in the DFT code, 3 runs (18 to 22 atoms): 116 to 674 s each on 16 vCPUs (AMD EPYC).", "single points in four functionals in plane waves, in the DFT code, 7 runs (4 to 27 atoms): 65 to 542 s each on 8 vCPUs (AMD EPYC).", "PBE0-D3(BJ) relaxations and vibrations, in the DFT code, 4 runs (4 to 13 atoms): 8 to 33 s each on 4 vCPUs (AMD EPYC).", "single points in four functionals, with PBE0's charges and bond orders, in the DFT code, 4 runs (4 to 13 atoms): 8 to 28 s each on 4 vCPUs (AMD EPYC).", "CCSD(T) in a triple-zeta basis, and MP2 in a quadruple-zeta one, in the DFT code, 3 runs (9 to 13 atoms): 7 to 86 s each on 8 vCPUs (AMD EPYC).", "CCSD(T) in a triple-zeta basis, and MP2 in a quadruple-zeta one, in the DFT code (27 atoms): 54 s on one H100.", "single points in four functionals in plane waves, in the DFT code, in which at least one calculation stopped for want of memory, 2 runs (22 to 27 atoms): 94 to 96 s each on 8 vCPUs (AMD EPYC).", "CCSD(T) in a triple-zeta basis, and MP2 in a quadruple-zeta one, in the DFT code (4 atoms): 4 s on 4 vCPUs (AMD EPYC).", "search for a saddle point, with the learned potential OrbMol-v2, 6 runs (31 atoms): 596 to 1,593 s each on 16 vCPUs (AMD EPYC, Intel Xeon).", "PBE0-D3(BJ) saddle search and vibrations, in the DFT code, 2 runs (31 atoms): 125 to 128 s each on 16 vCPUs (AMD EPYC)."]}